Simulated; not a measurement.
{"property": "adsorption energy", "adsorbate": "SiMe3(OH)", "adsorbate_name": "hydroxytrimethylsilane", "adsorbate_formula": "C3H10OSi", "surface": "bare monoclinic HfO₂(-111)", "series": ["Adsorption of trimethylsilyl compounds, Me3SiX, on bare monoclinic HfO₂(-111), changing the group X", "Adsorption of SiMe3(OH) on bare oxides, changing the oxide", "Adsorption of SiMe3(OH) on monoclinic HfO₂(-111), changing how the surface is ended"], "definition": "The energy of the slab with one adsorbate, less those of the relaxed clean slab and the free adsorbate, so that a negative one means binding. It has no zero-point, thermal or spin–orbit term.", "method": "Plane-wave PAW DFT, with a dipole correction and Gaussian smearing of 0.01 eV, extrapolated to none. r²SCAN+rVV10 relaxed the slabs at a cutoff of 570 eV with the Γ point. rev-vdW-DF2, RPBE-D3, HSE06-D3 and ωB97M-V are self-consistent single points on those structures, at 510 eV (570 for ωB97M-V). D3 is the dftd3 library's, with zero damping for RPBE and Becke–Johnson damping for HSE06. The free adsorbate is in a box, at Γ, relaxed from a conformer that the learned potential OrbMol chose. The DFT code's cutoffs are the middle of a smooth edge, and its single points have its search for lower electronic states. The slab's runs have no spin, and that with the adsorbate was tested for a magnetic state.", "slab": "The slab was cut from the bulk crystal, with 3 trilayers, of which the lowest is held. Its back is bare and relaxed. Its cell has 72 O and 36 Hf, and one adsorbate on one side, which is 0.76 per nm².", "search": "The learned potential PET-MAD with D3 and another learned potential proposed poses from 240 starts and 48 further moves. DFT took a few steps in 13 trials, and went on to relax 7. The search was for the whole molecule, and didn't look for its reactions, whose products may lie much lower. Starts were put in contact, so a barrier may lie between the gas and a structure here.", "known_errors": "Against 25 measured energies of small molecules on bare MgO, TiO₂ and ZnO, r²SCAN+rVV10 passed our check. It missed them by 0.12 eV on average (20% of their mean), always binding too strongly, and changes between like cases by 0.08 eV (23%). The other methods' errors in the energies were 9% in rev-vdW-DF2, 17% in RPBE-D3, 24% in HSE06-D3 and 19% in ωB97M-V. None of those adsorbates had Si, so this case counts as unchecked. In 76 adsorptions of molecules on silicon and, less often, its oxide and nitride, mostly weak ones, the mean differences from our values corrected to CCSD(T) were 8% (0.05 eV) for r²SCAN+rVV10, 10% for rev-vdW-DF2, 12% for ωB97M-V, 15% for RPBE-D3 and 17% for HSE06-D3. In 70 random cases, two searches that were at least as thorough as this one differed by over 0.05 eV in five (by up to 1.2 eV, or about 50%), and in a sixth only one of them found a minimum with the molecule whole. So a lower structure is missed in a few per cent or more. In 25 cases, 1.3 to 2 times the area moved the energy by 0.02 eV on average (1%), and 0.19 at most. In 27 cases on nine crystalline faces, a slab half as thick again moved it by 0.01 eV on average (1%) and 0.08 at most, but on rutile TiO₂(110) the thickness moved it by up to 0.3 eV (12%).", "adsorption_energy_eV": {"r²SCAN+rVV10": -1.64, "rev-vdW-DF2": -1.42, "RPBE-D3": -1.38, "HSE06-D3": -1.72, "ωB97M-V": -1.69}, "agreement": "The 5 functionals agree on the sign. They span 0.34 eV, or 21% of r²SCAN+rVV10's value.", "lower_product_from_another_start": {"about": "So in r²SCAN+rVV10 the whole adsorbate is at best metastable. The barrier to this wasn't calculated and may be high, and other products may lie lower.", "binding": "It is split into C3H9OSi (bonded to the surface's Hf) and H (bonded to the surface's O). Within the adsorbate 1 O–H bond opened.", "energy_from_the_same_zero_eV": {"r²SCAN+rVV10": -2.26, "rev-vdW-DF2": -1.92, "RPBE-D3": -1.83, "HSE06-D3": -2.35, "ωB97M-V": -2.37}}, "log10_of_the_desorption_rate_per_s": {"about": "Only an estimate, which takes the binding energy for the barrier. Its prefactor of 1e16 per second is assumed, and could be off by two or three powers of ten. Each 0.1 eV of error in the energy is about another, and r²SCAN+rVV10 mostly binds too strongly, so the true rate is probably higher, and may lie outside the range. A reaction may come first.", "150 °C": {"r²SCAN+rVV10": -4, "range_over_the_functionals": [-4, 0]}, "300 °C": {"r²SCAN+rVV10": 2, "range_over_the_functionals": [1, 4]}}, "in_r²SCAN+rVV10": {"geometry": {"about": "A bond here is a distance within 0.4 Å of the sum of two covalent radii, or 0.3 Å with H.", "binding": "Its O is bonded to 1 Hf of the surface. It donates 1 hydrogen bond.", "bonds_to_the_surface": {"adsorbate O (which had bonds to 1 H and 1 Si) to surface Hf (which had bonds to 6 O)": {"ang": [2.25], "bond_index_ICOBI": [0.37]}}, "hydrogen_bonds_ang": [{"adsorbate O–H···O": 1.76}], "height_of_its_lowest_O_over_the_outermost_O_ang": 0.96, "its_most_changed_bonds_free_and_adsorbed_ang": {"O–H": [[0.958, 1.006]], "Si–O": [[1.657, 1.687]], "Si–C": [[1.867, 1.853], [1.867, 1.858], [1.858, 1.866]]}, "angles_free_and_adsorbed_deg": {"at its bonded O": [[117.7], [113.5]]}, "largest_move_in_the_slab_but_for_H_ang": {"O": 0.31}, "shortest_distance_to_its_periodic_images_ang": 7.81}, "parts_of_the_energy_eV": {"straining_the_slab": 0.38, "straining_the_adsorbate": 0.11, "joining_the_two_in_those_shapes": -2.13}, "rVV10's_term_within_the_whole_eV": -0.43, "bader_charges_e": {"net_on_the_adsorbate's_atoms": 0.02, "at_its_closest_bonds_before_and_after": {"adsorbate O (which had bonds to 1 H and 1 Si)": [-1.43, -1.48], "surface Hf (which had bonds to 6 O)": [2.69, 2.74]}}, "dipole_of_the_free_adsorbate_debye": 1.27, "shift_of_the_vacuum_level_on_adsorption_eV": -0.58, "other_relaxed_structures": [{"binding": "Its O is bonded to 1 Hf of the surface; 1 of its H is bonded to 1 Hf of the surface. It donates 1 hydrogen bond.", "closest_bonds": ["adsorbate O (which had bonds to 1 H and 1 Si) to surface Hf (which had bonds to 6 O), 2.30 Å", "adsorbate H (which had bonds to 1 O) to surface Hf (which had bonds to 6 O), 2.33 Å"], "energy_from_the_same_zero_eV": -1.35}], "structure": {"about": "In Å, from the slab's nearest atom, with z along the outward normal.", "cell_ang": [[11.87, 0.0, 0.0], [-4.945, 11.033, 0.0], [0.0, 0.0, 30.0]], "adsorbate": ["Si -0.54 -2.98 2.34", "C 1.31 -3.05 2.10", "H 1.82 -3.28 3.04", "H 1.68 -2.08 1.75", "H 1.63 -3.82 1.39", "C -1.31 -4.66 2.51", "H -2.38 -4.61 2.33", "H -1.15 -5.05 3.52", "H -0.87 -5.38 1.81", "C -0.96 -1.86 3.76", "H -0.54 -2.22 4.70", "H -0.56 -0.85 3.59", "H -2.04 -1.77 3.89", "O -1.20 -2.28 0.96", "H -0.80 -1.39 0.72"], "nearest_atoms_of_the_slab": ["O 0.00 0.00 0.00", "Hf -2.01 -2.86 -1.07", "O -2.65 -0.72 -0.60", "O 0.00 -2.30 -1.45", "O 3.01 -4.52 -0.58", "O -0.54 -7.18 -0.01", "O -0.75 -4.61 -0.89", "O -3.20 -4.44 -0.44", "O 3.03 -0.74 -0.45", "Hf 1.13 -4.10 -1.49", "Hf -1.43 1.06 -0.95", "Hf 1.20 -0.65 -1.49", "Hf -2.05 -6.29 -0.91", "Hf 4.22 -2.63 -0.91", "O -0.43 0.40 -2.52", "O 2.39 -2.52 -2.16"]}}, "orbital_levels_from_the_vacuum_eV": {"about": "A thin slab's edges differ from a thick crystal's, and may be those of either face. An empty level within 1.2 eV of the vacuum is left out.", "r²SCAN+rVV10": {"clean_slab_over_the_whole_zone": {"highest_filled": -6.84, "lowest_empty": -2.36}, "free_adsorbate": {"highest_filled": -6.87}, "clean_slab_on_the_mesh": {"highest_filled": -6.86, "lowest_empty": -2.3}, "with_the_adsorbate_on_the_mesh": {"highest_filled": -6.29, "lowest_empty": -1.74, "shares_of_those_on_the_adsorbate": [0.0, 0.01]}}, "HSE06": {"clean_slab_over_the_whole_zone": {"highest_filled": -7.52, "lowest_empty": -1.91}, "free_adsorbate": {"highest_filled": -7.61}, "with_the_adsorbate_on_the_mesh": {"highest_filled": -6.98, "lowest_empty": -1.31, "shares_of_those_on_the_adsorbate": [0.0, 0.06]}}}, "runs_below": "They are those on the slab with its adsorbate, and any that ran out of memory. The references' had like inputs, and are left out with their warnings. The first steps were stopped after six on purpose, which the DFT code can call a failure.", "run_times": ["relaxations with a learned potential, and not DFT (123 atoms): 36 s on one shared H100.", "search for poses with the learned potential PET-MAD-S 1.6.0 and D3 (123 atoms): 1,089 s on 16 vCPUs (Intel Xeon).", "r²SCAN+rVV10 first steps from several poses in the DFT code, 4 runs (123 atoms): 283 to 1,551 s each on 8 vCPUs (AMD EPYC, Intel Xeon).", "r²SCAN+rVV10 relaxation, 7 runs (123 atoms): 190 to 1,338 s each on 8 vCPUs (AMD EPYC, Intel Xeon).", "run in the DFT code that needed more memory, 5 runs: 287 to 1,030 s each on 8 vCPUs (AMD EPYC, Intel Xeon).", "r²SCAN+rVV10 single point, 3 runs (123 atoms): 162 to 568 s each on 16 vCPUs (AMD EPYC, Intel Xeon).", "rev-vdW-DF2 and RPBE single points, 2 runs (123 atoms): 64 to 81 s each on 8 vCPUs (AMD EPYC, Intel Xeon).", "HSE06 single point, 2 runs (123 atoms): 691 to 844 s each on 8 vCPUs (AMD EPYC).", "ωB97M-V single point, 2 runs (123 atoms): 1,951 to 1,992 s each on 16 vCPUs (AMD EPYC, Intel Xeon)."]}